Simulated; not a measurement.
{"formula": "La2Ag4Zn3", "space_group": "Fmmm", "property": "relaxed structure and formation energy", "method": {"name": "r²SCAN", "program": "dft", "known_error": "On alloys and other crystals with few anions or none in our tests, it missed measured formation enthalpies by 0.05 eV per atom and volumes by 1.5% on average. Its competing phases and elements may have used any of our builds. Put on one zero, their energies agreed within 0.13 meV per atom in nine of ten, but about one magnetic run in fifty ended in another state."}, "notes": ["A learned potential took the relaxation's first steps, and DFT finished it. No distortion of lower symmetry was looked for, except any that an order of spins or orbitals brings, so the crystal may be unstable against one.", "The hull is built from a list of measured and predicted phases of these elements, in the same method. Most of those were relaxed by a learned potential and then loosely by DFT, which in a few left the potential's cell as it was.", "In our tests the cohesive energies of 22 transition metals missed by 0.4 eV per atom on average, and a compound carries its elements' errors in proportion.", "The states at the Fermi level are averaged over about 0.1 eV.", "A label such as Zn1 counts that element's sites, in the structure's order.", "The formation energy is relative to double hcp La, fcc Ag and hcp Zn.", "Our list of phases has no other structure of this formula, so none was compared."], "caution": "Some of these results are doubtful; see the notes after them.", "values": {"formation_energy_eV_per_atom": -0.29, "energy_above_hull_meV_per_atom": 19, "cohesive_energy_eV_per_atom": 2.93, "band_gap_eV": 0.0, "states_at_fermi_level_per_eV_per_atom": 0.51, "unenhanced_sommerfeld_coefficient_mJ_per_K2_per_mol_of_atoms": 1.19, "density_g_per_cm3": 8.15, "volume_Å3_per_atom": 20.49, "magnetic_order": "none", "dimensions_of_bonding": 3, "is_polar": false, "nearest_neighbours_Å": {"Zn–Zn": 2.7, "Ag–Ag": 2.82, "La–Ag": 3.17}, "neighbours": {"La": "8 Ag (4 at 3.17, 2 at 3.21 and 2 at 3.28 Å), 6 Zn (2 at 3.30 and 4 at 3.33 Å) and 1 La at 3.80 Å", "Ag": "6 Ag (4 at 2.82 to 3.18 and 2 at 3.57 Å), 3 Zn (2 at 2.88 and 1 at 2.90 Å) and 4 La (2 at 3.17, 1 at 3.21 and 1 at 3.28 Å)", "Zn1": "4 Zn at 2.73 Å, 4 Ag at 2.90 Å and 4 La at 3.30 Å [icosahedron]", "Zn2": "4 Zn (2 at 2.70 and 2 at 2.73 Å), 4 Ag at 2.88 Å and 4 La at 3.33 Å [icosahedron]"}, "lowest_mixture_of_other_formulas": [{"formula": "La14Ag51", "space_group": "P-6", "share_of_atoms": 0.471, "formation_energy_eV_per_atom": -0.253, "structure_is_from": "the Materials Project"}, {"formula": "LaZn4", "space_group": "Cmcm", "share_of_atoms": 0.417, "formation_energy_eV_per_atom": -0.372, "structure_is_from": "the Materials Project"}, {"formula": "LaAg2", "space_group": "Imma", "share_of_atoms": 0.112, "formation_energy_eV_per_atom": -0.3, "structure_is_from": "the Materials Project"}], "energy_above_that_mixture_meV_per_atom": 19}, "structure": {"cell": {"a": 5.393, "b": 9.509, "c": 14.382}, "sites": [["La", "8i", 0, 0, 0.3679], ["Ag", "16m", 0, 0.1673, 0.1687], ["Zn", "4a", 0, 0, 0], ["Zn", "8e", 0.25, 0.25, 0]], "relaxed_in": "r²SCAN", "before_relaxation": {"source": "a calculated one from the Alexandria database", "space_group": "Fmmm", "cell": {"a": 5.432, "b": 9.559, "c": 14.534}, "sites": [["La", "8i", 0, 0, 0.3677], ["Ag", "16m", 0, 0.166, 0.1692], ["Zn", "4a", 0, 0, 0], ["Zn", "8e", 0.25, 0.25, 0]]}}, "notes_on_the_results": {"notes": ["In a separate calculation of its elastic constants at 0 K, a strain lowered the structure's energy, so it came out mechanically unstable. These values are for it undistorted.", "The relaxed crystal is itself among the listed phases, one from Alexandria.", "No lower state came from starting with parallel or opposed spins."]}, "run_times": {"relaxation_and_ground_state": ["The learned potential PET-MAD, first guess at the structure, which DFT may not use (9 atoms): 13 s on 4 vCPUs (AMD EPYC).", "r²SCAN single point, 7 runs (9 atoms): from 13 s (192 k-points, light settings) to 29 s (192 k-points, spin-polarised, light settings) on 4 vCPUs (AMD EPYC), summing to 2.5 min.", "r²SCAN single point, 4 runs (18 atoms, 96 k-points, spin-polarised, light settings): 12 to 16 s each on 16 vCPUs (AMD EPYC), summing to 60 s.", "r²SCAN relaxation (9 atoms, 240 k-points, 5 steps): 10 s on 16 vCPUs (AMD EPYC).", "r²SCAN single point with band energies (9 atoms, 240 k-points, bands at 195 k-points): 15 s on 16 vCPUs (AMD EPYC).", "Together these used 34 vCPU-minutes."]}}